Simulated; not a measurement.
{"formula": "BaYCuTe3", "space_group": "Cmcm", "property": "point defect", "of": {"defect": "F on Te's site", "site": ["Te", "8f", 0, 0.3625, 0.5613]}, "method": {"name": "HSE06 supercell at one k-point, with the atoms held where r²SCAN+rVV10 left them after a search in PBEsol, and corrected for its size", "program": "VASP 6.6.1, with our DFT code for the band gap and the permittivities, and pydefect 0.10.1 for the correction"}, "notes": ["Charges from +1 to −1 were calculated, in a supercell of 48 atoms whose images lie 9.9 Å apart. There, at one mean-value k-point, away from Γ, VASP relaxed twelve defect structures with PBEsol, and then, with r²SCAN+rVV10, the best at each charge that the defect held. A relaxation stops, often at its first step in the second functional, once it is predicted to gain under 4 meV more in the first or 8 meV in the second, and that gain is counted. One that runs out of steps may have up to 50 meV left. The size correction (after Kumagai and Oba) uses a static permittivity of 13.5 to 17.6 by axis. Of two sites it is on the one that is lowest at a charge of +1, by 0.74 eV in PBEsol. Its other charges were started only there, and on another site its levels may differ.", "Only the nearest neighbours are listed, so longer bonds may be left out.", "A shallow level's depth isn't the hybrid's own, since the model takes its mass and permittivity from the study in r²SCAN.", "The remaining notes are on the crystal's structure and ground state.", "r²SCAN+rVV10 puts Cu's and Ag's filled d levels too high, so such a compound's gap is typically 0.6 to 1.1 eV too narrow, and can close.", "With spin–orbit coupling a gap in r²SCAN+rVV10 is usually too narrow, so it needn't be nearer the real one than the gap without."], "caution": "Some of these results are doubtful; see the notes after them.", "values": {"host_band_gap_eV": 1.16, "stable_charges": [1, 0], "transition_levels": [{"charges": "+1/0", "above_valence_band_eV": 1.13, "below_conduction_band_eV": 0.03, "kind": "shallow donor"}]}, "structure": {"cell": {"a": 4.41, "b": 14.79, "c": 11.355}, "sites": [["Ba", "4c", 0, 0.2507, 0.25], ["Y", "4a", 0, 0, 0], ["Cu", "4c", 0, 0.5334, 0.25], ["Te", "4c", 0, 0.9306, 0.25], ["Te", "8f", 0, 0.3625, 0.5613]], "relaxed_in": "r²SCAN+rVV10", "starting_structure": "a measured one from the Crystallography Open Database"}, "ground_state": {"method": "r²SCAN+rVV10", "program": "our DFT code", "energy_above_hull_meV_per_atom": 0, "magnetic_order": "none"}, "notes_on_the_results": {"notes": ["VASP then ran HSE06 on two of the defect's structures and on the perfect cell, with the atoms held. Those are the states that were stable in r²SCAN or might become so, and the hybrid hasn't tested any other charge. The valence-band top is the perfect cell's highest level, moved by r²SCAN's step from its k-point to the true top, and the gap of 1.2 eV is HSE06's by our DFT code. These values leave out spin–orbit coupling, which narrows the ground state's gap by 0.19 eV.", "As the Fermi level rises through the gap, the defect's charge goes from +1 to 0. (+1/0) is shallow: no deeper state of its electron was found, and a hydrogen-like model with a calculated band mass of 0.51 free-electron masses binds it by roughly 0.029 eV. No negative state was found to be stable in the gap.", "Counting from the valence-band top, the study from r²SCAN+rVV10's energies, in the same gap, has (+1/0) shallow, about 0.029 eV from the conduction-band bottom by a hydrogen-like model.", "At a charge of +1, it has 2 Y at 2.24 Å, where Te had 1 Cu at 2.64 Å, 2 Y at 3.08 Å and 2 Ba at 3.50 Å (of which 2 Ba are now 4.40 to 4.44 Å away and 1 Cu is now 3.86 Å away), and lies 1.2 Å off the site, and one Cu atom has moved 1.5 Å away from the defect's site.", "In HSE06 some of the charge is in a band at a charge of 0, so that state is left out.", "At a charge of −1 the extra electrons spread widely from each of the search's usual starting structures that settled in PBEsol, whose conduction band lies too low. So four distorted starting structures were relaxed again at a k-point where that band lies 0.51 eV higher. The lowest structure that kept those electrons localised was relaxed in r²SCAN+rVV10 at the usual k-point, and kept them there too.", "These further numbers aren't settled. A state at a charge of 0 isn't counted, since some of the charge is in a band. If it is counted, then by HSE06's own states, at +1 and 0, (+1/0) lies 0.23 eV inside the conduction band. The energy of so spread an electron depends on the cell. At its one k-point, the perfect crystal's lowest empty level lies 0.42 eV above the conduction-band bottom, and the electron gains up to 0.09 eV by exchange with itself."], "on_the_method": {"known_error": "Twenty donors' levels were 0.13 eV from measured ones on average, but the eight deeper than 0.1 eV were 0.3 off and the worst 1.2."}}, "run_times": {"this_property": ["Our DFT code, r²SCAN single point, 2 runs (12 atoms): 10 s (24 k-points) and 18 s (120 k-points) on 4 vCPUs (AMD EPYC).", "Our DFT code, r²SCAN single point with band energies (12 atoms, 80 k-points, bands at 82 k-points): 15 s on 16 vCPUs (AMD EPYC).", "Our DFT code, r²SCAN single point with band energies (12 atoms, 80 k-points, bands at 17 k-points): 11 s on 4 vCPUs (AMD EPYC).", "Our DFT code, HSE06 single point with band energies (12 atoms, 48 k-points, bands at 1 k-point): 3.0 min on 16 vCPUs (AMD EPYC).", "Our DFT code, HSE06 single point (12 atoms, 48 k-points): 2.6 min on 16 vCPUs (AMD EPYC).", "Our DFT code, r²SCAN single point with band energies (12 atoms, 81 k-points, bands at 4 k-points): 20 s on 4 vCPUs (AMD EPYC).", "Our DFT code, r²SCAN DFPT Γ-point phonons, permittivity and Born charges with their ground state (12 atoms, 80 k-points, 605-point k-mesh for the density and further k-points of its own for the field's response): 2.7 min on 16 vCPUs (AMD EPYC).", "pydefect, finite-size charge corrections, 13 runs: 2 to 4 s each on 4 vCPUs (AMD EPYC), summing to 33 s.", "Its runs, timed or not, include those on the perfect crystal, and the semilocal search for the defect's structures."]}}